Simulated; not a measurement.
{"formula": "RbLi2ScBr6", "space_group": "R-3", "property": "effective masses", "method": {"name": "r²SCAN+rVV10 without spin–orbit coupling or phonons, as the bare bands' conductivity masses, averaged over each edge's carriers at 300 K", "program": "The DFT code and BoltzTraP2 26.3.1"}, "notes": ["A carrier's mass is the harmonic mean over directions.", "The distance to the next band is the least at one k-point, among the states within 0.1 eV of the edge.", "Spin–orbit coupling splits a degenerate valence top, and can make the holes' density-of-states mass lighter.", "Values are capped at 50 mₑ. A heavier mass is only rough, and the interpolation's noise can make it far too light.", "Coordinates of k are in the reciprocal axes of the conventional cell.", "The remaining notes are on the crystal's structure and ground state.", "The gap of a halide in r²SCAN+rVV10 is typically 25 to 35% too narrow, by our tests."], "caution": "Some of these results are doubtful; see the notes after them.", "values": {"electron_mass_mₑ": 7.7, "electron_masses_by_direction_mₑ": {"in the ab plane": 5.3, "along c": "over 50"}, "electron_density_of_states_mass_mₑ": 14, "effective_density_of_conduction_states_at_300_K_per_cm3": 1.3e+21, "conduction_bottom_at": "zone-boundary point k = (0, 0.5, 1)", "distance_to_the_next_conduction_band_eV": 0.01, "hole_mass_mₑ": 2.6, "hole_masses_by_direction_mₑ": {"in the ab plane": 1.8, "along c": "over 50"}, "hole_density_of_states_mass_mₑ": 6.3, "effective_density_of_valence_states_at_300_K_per_cm3": 3.9e+20, "valence_top_at": "Γ", "distance_to_the_next_valence_band_eV": 0.0}, "structure": {"cell": {"a": 6.721, "c": 24.18}, "sites": [["Rb", "3a", 0, 0, 0], ["Li", "6c", 0, 0, 0.169], ["Sc", "3b", 0, 0, 0.5], ["Br", "18f", 0.0037, 0.3258, 0.4376]], "relaxed_in": "r²SCAN+rVV10", "starting_structure": "a calculated one from the Alexandria database"}, "ground_state": {"method": "r²SCAN+rVV10", "program": "dft", "energy_above_hull_meV_per_atom": 21, "magnetic_order": "none"}, "notes_on_the_results": {"notes": ["Electrons, whose edge lies at the zone-boundary point k = (0, 0.5, 1): 5.29 mₑ in the ab plane and 98 along c, with a harmonic mean of 7.73. Their density-of-states mass, with all bands and valleys, is 13.6 mₑ. At the edge's own wavevector, the next band lies 0.11 eV higher. Among the states within 0.1 eV of the edge, that vertical distance falls to about 0.01 eV.", "Holes, whose edge lies at Γ: 1.76 mₑ in the ab plane and 300 along c, with a harmonic mean of 2.63. Their density-of-states mass, with all bands and valleys, is 6.27 mₑ. Two bands meet at the edge, to within 5 meV."], "on_the_method": {"known_error": "We have no test on bands as narrow as its electrons', whose masses depend strongly on the functional, and whose real carriers often hop as small polarons, while in our tests the holes' masses of nine semiconductors were 13% off HSE06's."}}, "run_times": {"this_property": ["r²SCAN+rVV10 single point with band energies, 2 runs (10 atoms, 32 k-points): 5 s (bands at 1 k-point) and 7 s (bands at 35 k-points) on 4 vCPUs (AMD EPYC).", "r²SCAN+rVV10 single point with band energies, 4 runs (10 atoms, 32 k-points): from 6 s (bands at 271 k-points) to 23 s (bands at 320 k-points) on 16 vCPUs, summing to 46 s.", "BoltzTraP2, band interpolation and Boltzmann transport (10 atoms, 7 bands, 425 irreducible k-points): 5 s on 4 vCPUs (Intel Xeon).", "Together these used 13 vCPU-minutes."]}}